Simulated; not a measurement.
{"material": "amorphous Sn₇Te₆₂S₃₁", "family": "selector and phase-change alloys", "design": {"base": "Te", "second": "Sn", "second_percent": 7, "third": "S", "third_percent": 31, "fourth": null, "fourth_percent": 0}, "nominal_atomic_percent": {"S": 31.0, "Sn": 7.0, "Te": 62.0}, "method": "One cell of this glass, which learned potentials quenched from the melt and DFT then relaxed. One cell's values scatter about the glass's. The melts were cooled under a load, which was chosen to bring six trial glasses near their measured densities. So fast a quench leaves more disorder than a real glass has, and the composition may really crystallise or unmix. VASP then calculated the cells in r²SCAN+rVV10 at one k-point, without spin. A cell counts as relaxed if no force is over 0.15 eV/Å. A learned potential proposes how the ions follow a strain or a field, and directions in which it slides are pinned. That can leave one cell's modulus a fifth too high. The moduli are Voigt's averages, an upper bound. Neighbours are counted within 0.4 Å of the sum of their covalent radii but not across four-membered rings, and their means are over the atoms. The mean bond length averages each kind of bond's median. The formation energy is from the elements' crystals and molecules, whose runs had their own cutoff and k-meshes, with no correction. The electrons' responses are plain r²SCAN's. The spectrum is of independent electrons on a finer mesh, with the empty bands raised by HSE06's shift. Tauc's line is fitted where α is 100,000 to 400,000 per cm. The index is at 1550 nm, from that spectrum alone. The index leaves out the defects' absorption, below the Tauc gap or under 0.25 eV in r²SCAN. A nearly gapless cell's index can be a fifth from the others'.", "check_against_measurements": {"summary": "Against measurements on chalcogenide films and glasses, this method's mean error, and its root-mean-square error in a change, were: density 3% low and 4% (32 cases, and 1 with no value); Young's modulus 14% low and 20% (32 cases); index 7% high and 11% (18 cases); dielectric constant κ 4% high and 24% (8 cases, and 2 with no value); Tauc gap 22% low and 29% (27 cases). Over amorphous materials of all sorts, they were 1% high and 2% for 50 bond lengths, and 1% high and 13% for 53 coordination numbers. Between like materials the Tauc gap did no better than predicting no change. There were too few cases to judge dielectric constant κ. No formation energy or thermal conductivity was compared.", "properties": {"density": {"bar": "met", "least_change_taken_as_resolved": "10%"}, "Young's modulus": {"bar": "missed, with an error in a change of 20%, against a bar of 13% and 44% for predicting no change", "least_change_taken_as_resolved": "22%"}, "refractive index": {"bar": "missed, with an error in a change of 11%, against a bar of 3.5% and 22% for predicting no change", "least_change_taken_as_resolved": "13%"}, "mean bond length": {"bar": "missed, with an error in a change of 2.7% among films, against a bar of 2% and 22% for predicting no change", "least_change_taken_as_resolved": "4%"}, "mean coordination number": {"bar": "missed, with an error in a change of 13% (15% among films), against a bar of 10% and 69% for predicting no change", "least_change_taken_as_resolved": "17%"}}, "failed": {"Tauc gap, between like materials": "an error in a change of 29%, against a bar of 9% and 24% for predicting no change"}}, "atoms_in_the_cell": {"S": 31, "Sn": 7, "Te": 62}, "density_g_per_cm3": 4.976, "youngs_modulus_gpa": 19.164, "mean_coordination": 2.3, "mean_bond_length_angstrom": 2.63, "formation_energy_ev_per_atom": 0.049, "bulk_modulus_gpa": 16.972, "shear_modulus_gpa": 7.304, "failures": [], "structure_from_the_learned_potential": {"cubic_cell_side_angstrom": 14.706, "positions_angstrom": {"S": [[3.818, 2.401, 0.371], [4.182, 0.214, 3.513], [13.671, 3.699, 4.999], [10.522, 3.036, 10.026], [9.214, 5.62, 12.494], [11.509, 9.535, 11.908], [0.463, 0.668, 2.376], [9.774, 2.923, 0.642], [2.608, 3.629, 3.757], [13.507, 10.906, 5.196], [5.292, 10.922, 10.837], [2.135, 13.627, 8.601], [3.866, 8.477, 8.315], [14.606, 1.41, 7.688], [2.349, 11.105, 5.947], [2.412, 12.043, 2.507], [2.672, 8.211, 12.2], [4.125, 11.854, 1.368], [7.268, 10.513, 10.423], [13.058, 13.123, 12.641], [14.182, 10.391, 1.221], [6.388, 7.3, 11.531], [6.906, 4.962, 0.527], [11.036, 13.574, 4.557], [9.475, 5.679, 3.642], [6.089, 3.021, 12.583], [11.157, 2.13, 3.208], [8.971, 0.677, 6.349], [12.061, 13.362, 2.758], [7.292, 2.468, 3.614], [10.6, 9.646, 3.122]], "Sn": [[12.604, 11.007, 2.964], [2.614, 1.694, 2.316], [8.296, 3.605, 13.492], [8.4, 4.12, 2.218], [9.263, 0.684, 3.86], [4.508, 8.579, 10.631], [10.07, 5.471, 10.12]], "Te": [[2.35, 4.938, 11.934], [12.135, 5.323, 13.193], [12.888, 8.543, 5.796], [7.409, 4.294, 5.93], [7.84, 9.072, 12.424], [3.098, 11.36, 8.316], [10.038, 14.201, 14.335], [14.548, 13.471, 10.734], [6.674, 9.87, 7.022], [12.007, 5.794, 2.83], [8.162, 13.711, 1.86], [3.172, 0.036, 5.709], [11.547, 7.217, 0.508], [8.444, 11.641, 5.878], [3.098, 4.135, 7.657], [5.94, 1.074, 0.98], [4.411, 5.153, 9.945], [4.552, 6.128, 2.641], [9.479, 7.581, 7.005], [7.585, 5.944, 8.312], [12.726, 1.488, 4.942], [2.126, 11.953, 12.176], [11.466, 10.699, 8.045], [0.447, 6.973, 5.318], [3.972, 0.341, 9.563], [3.822, 7.588, 4.843], [0.113, 5.58, 14.03], [8.386, 7.709, 0.66], [6.528, 11.947, 13.972], [12.48, 14.503, 8.683], [10.853, 1.928, 7.151], [11.659, 5.83, 6.973], [6.593, 8.092, 4.887], [1.562, 2.325, 11.693], [6.334, 2.736, 10.174], [3.148, 9.895, 13.933], [6.03, 13.838, 8.148], [9.48, 10.254, 1.017], [13.766, 8.73, 11.751], [1.394, 9.815, 2.623], [0.0, 3.38, 1.105], [1.302, 2.436, 5.51], [0.957, 12.979, 5.41], [5.394, 8.212, 0.909], [5.421, 2.674, 6.942], [14.087, 3.69, 8.433], [7.847, 0.227, 10.075], [0.193, 6.637, 2.572], [5.532, 14.447, 13.23], [6.497, 13.009, 4.446], [0.523, 10.233, 9.688], [10.325, 12.883, 9.402], [13.621, 2.838, 11.053], [13.079, 1.803, 14.202], [2.648, 14.12, 13.804], [10.315, 8.906, 9.804], [1.104, 7.6, 8.746], [5.655, 10.493, 2.776], [9.92, 1.597, 11.988], [14.258, 14.012, 14.644], [13.091, 6.843, 9.42], [8.903, 12.337, 12.607]]}}, "structure_relaxed_by_dft": {"cubic_cell_side_angstrom": 14.811, "positions_angstrom": {"S": [[3.793, 2.39, 0.373], [4.153, 0.169, 3.5], [13.689, 3.745, 5.012], [10.577, 3.116, 10.028], [9.126, 5.666, 12.458], [11.29, 9.265, 12.061], [0.42, 0.609, 2.392], [9.843, 3.033, 0.616], [2.479, 3.626, 3.744], [13.635, 10.84, 5.339], [5.275, 11.101, 10.963], [2.23, 13.718, 8.6], [3.962, 8.611, 8.297], [14.443, 1.546, 7.744], [2.497, 11.182, 5.846], [2.341, 12.038, 2.458], [2.621, 8.38, 12.2], [4.031, 11.787, 1.305], [7.235, 10.651, 10.517], [13.171, 13.332, 12.758], [14.027, 10.374, 1.3], [6.304, 7.368, 11.438], [6.91, 4.997, 0.423], [11.143, 13.782, 4.592], [9.392, 5.87, 3.574], [6.128, 2.876, 12.639], [11.182, 2.259, 3.258], [8.905, 0.618, 6.275], [12.206, 13.427, 2.851], [7.351, 2.574, 3.597], [10.423, 9.974, 3.482]], "Sn": [[12.58, 11.036, 3.157], [2.566, 1.655, 2.326], [8.324, 3.626, 13.544], [8.42, 4.249, 2.141], [9.344, 0.729, 3.811], [4.45, 8.765, 10.657], [10.01, 5.501, 10.1]], "Te": [[2.452, 5.031, 11.914], [12.149, 5.383, 13.155], [13.159, 8.534, 5.957], [7.597, 4.197, 5.736], [7.783, 9.089, 12.362], [3.101, 11.351, 8.262], [10.048, 14.454, 14.462], [14.549, 13.466, 10.792], [6.669, 10.019, 7.056], [12.02, 6.105, 2.787], [8.179, 13.808, 1.921], [3.191, 0.054, 5.72], [11.688, 7.374, 0.306], [8.429, 11.943, 6.18], [3.379, 3.979, 7.637], [5.875, 1.122, 0.959], [4.474, 5.161, 9.931], [4.691, 5.998, 2.788], [9.827, 7.47, 6.943], [7.79, 6.012, 8.179], [12.661, 1.539, 5.057], [2.23, 11.931, 12.498], [11.555, 10.721, 8.25], [0.543, 6.969, 5.329], [4.052, 0.163, 9.712], [4.069, 7.485, 4.968], [14.808, 5.638, 14.055], [8.785, 7.829, 0.599], [6.589, 12.052, 14.168], [12.592, 14.585, 8.924], [10.726, 1.892, 7.197], [11.924, 5.584, 7.49], [6.797, 8.239, 4.918], [1.633, 2.416, 11.737], [6.409, 2.672, 10.259], [3.397, 9.866, 14.078], [6.11, 13.92, 8.18], [9.622, 10.387, 1.199], [13.677, 9.292, 11.781], [1.222, 9.83, 2.54], [14.738, 3.506, 1.05], [1.111, 2.549, 5.477], [1.078, 13.051, 5.438], [5.61, 8.125, 1.079], [5.698, 2.566, 6.948], [14.39, 3.806, 8.606], [8.014, 0.243, 10.031], [0.13, 6.675, 2.573], [5.661, 14.541, 13.318], [6.606, 13.2, 4.518], [0.599, 10.536, 9.474], [10.523, 12.794, 9.74], [13.766, 2.882, 11.204], [13.284, 1.771, 14.218], [2.654, 14.233, 13.898], [10.299, 8.718, 9.805], [1.135, 7.712, 8.862], [5.549, 10.323, 2.786], [10.019, 1.661, 12.022], [14.518, 14.16, 0.013], [13.383, 7.137, 9.839], [9.064, 12.332, 12.968]]}}, "run_times": ["melt and quench on a learned NEP in LAMMPS, and an anneal on PET-MAD-S 1.6, 6 runs (100 atoms): 1,068 to 1,328 s each on 4 vCPUs (AMD EPYC).", "r²SCAN+rVV10 relaxation in VASP, 6 runs (100 atoms): 1,024 to 2,217 s each on 16 vCPUs (AMD EPYC, Intel Xeon).", "a step, with no result, 4 runs: 135 to 4,062 s each on 16 vCPUs (AMD EPYC, Intel Xeon).", "r²SCAN+rVV10 elastic constants in VASP, 6 runs (100 atoms): 1,662 to 2,381 s each on 16 vCPUs (AMD EPYC, Intel Xeon).", "HSE06 levels in VASP, 4 runs (100 atoms): 150 to 346 s each on 16 vCPUs (AMD EPYC).", "r²SCAN optical spectrum in VASP, 4 runs (100 atoms): 559 to 859 s each on 16 vCPUs (AMD EPYC, Intel Xeon)."]}